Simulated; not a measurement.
{"formula": "NaCm3SiS7", "space_group": "P6_3", "property": "electric field gradients and quadrupole couplings", "method": {"name": "r²SCAN", "program": "dft", "known_error": "In our tests on 74 crystals, none a known magnet or with a U, 83 quadrupole couplings lay typically 10% from the measured ones, but small ones can be far off, and in four salts with nearly degenerate d orbitals Fe's Mössbauer splittings were mostly 1.6 to 3 times too large."}, "notes": ["The gradients are for atoms at rest. Vzz is the tensor's principal value of largest size. A coupling is the size of eQVzz/h, for the isotope's tabulated quadrupole moment Q (Stone, IAEA, INDC(NDS)-0833, 2021). A site's number counts its element's sites in the structure's order.", "Spin–orbit coupling is left out, which can move the gradients at and beside Cm. In our tests it moved some heavy elements' by next to nothing, and Bi's in Bi₂Se₃ by over half.", "The gradients are those of the magnetic state, whose order, uneven filling of the orbitals or slight distortion can give a site a gradient or an asymmetry that the structure's symmetry forbids. Where it makes a site's atoms differ, the largest is given. An NQR line leaves out the hyperfine field of that order, which would split it.", "The remaining notes are on the crystal's structure and ground state.", "Nearly all the compounds of Cm from which the hull is built are copies of like elements' compounds, so a missing competing phase is likelier than usual.", "The gap in r²SCAN is typically 20 to 30% too narrow, by our tests.", "r²SCAN can choose the wrong magnetic order, or give one to a crystal that really has none."], "values": {"sites": {"Na": {"Vzz_1e21_V_per_m2": 0.47, "asymmetry": 0.0, "Vzz_axis": "along c (towards a neighbouring Na)", "isotope": "23Na", "quadrupole_coupling_size_MHz": 1.19, "highest_NQR_line_MHz": 0.593}, "Cm": {"Vzz_1e21_V_per_m2": null}, "Si": {"Vzz_1e21_V_per_m2": -0.98, "asymmetry": 0.0}, "S1": {"Vzz_1e21_V_per_m2": 9.53, "asymmetry": 0.0, "isotope": "33S", "quadrupole_coupling_size_MHz": 16.0, "highest_NQR_line_MHz": 8.0}, "S2": {"Vzz_1e21_V_per_m2": -2.92, "asymmetry": 0.67, "isotope": "33S", "quadrupole_coupling_size_MHz": 4.9, "highest_NQR_line_MHz": 2.63}, "S3": {"Vzz_1e21_V_per_m2": 9.98, "asymmetry": 0.09, "isotope": "33S", "quadrupole_coupling_size_MHz": 16.7, "highest_NQR_line_MHz": 8.38}}}, "structure": {"cell": {"a": 10.154, "c": 5.75}, "sites": [["Na", "2a", 0, 0, 0], ["Cm", "6c", 0.126, 0.3609, 0.2717], ["Si", "2b", "1/3", "2/3", 0.8601], ["S", "2b", "1/3", "2/3", 0.4943], ["S", "6c", 0.0904, 0.2585, 0.7485], ["S", "6c", 0.1127, 0.5895, 0.006]], "relaxed_in": "r²SCAN", "starting_structure": "a guess, made by putting other elements into another crystal's structure, with its cell estimated from like compounds, by learned potentials and a fit to DFT's volumes"}, "ground_state": {"method": "r²SCAN", "program": "dft", "energy_above_hull_meV_per_atom": 25, "magnetic_order": "antiferromagnetic"}, "notes_on_the_results": {"notes": ["In 10²¹ V/m², Vzz comes out as −22.1 (asymmetry 0.78) at Cm. That isn't given as a value, since the f shell may be partly filled, and this calculation can't be relied on for which of its orbitals are filled."]}, "run_times": {"this_property": ["r²SCAN single point with electric field gradients (24 atoms, 112 k-points, spin-polarised): 1.8 min on 16 vCPUs (Intel Xeon)."]}}